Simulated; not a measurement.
{"material": "R3m NiS(11-20) on Fm-3m Au(100)", "family": "joints between two conductors", "design": {"substrate": "Au", "film": "NiS", "fit": 1}, "method": "One abrupt interface between two stoichiometric slabs in vacuum, at 0 K, with the film strained to the substrate. Indices are on the axes of each space group's standard setting. Each crystal was relaxed beforehand in r²SCAN+rVV10 in VASP. The learned potential PET-MAD ranked its faces and endings, and with D3 chose the arrangement, and but for magnetic metals and some other magnets set the film's thinning and inner displacements and each slab's far face, which DFT holds as they are. r²SCAN+rVV10 in our DFT code (PAW, 480 eV, dipole correction) relaxed up to 6 Å on each side of the interface, and the same atoms of each slab alone, for up to three pairs of endings. The values are those of the pair with the highest work of separation less the cost of its two cuts, which is the potential's less what the bare slabs gain in DFT.", "check_against_measurements": {"summary": "The works were compared with published values for 30 pairs. The 6 pairs of solid elements, whose values rest on estimated surface energies, were 0.27 J/m² off (root mean square), but the 24 of a metal on a carbide, nitride or boride, mostly measured as liquid drops and then raised by 28% (the median by which the solid metals' calculated surface energies exceed their liquids' measured surface tensions), were 1.3 J/m² too high on average, and their differences hardly beat predicting none (1.15 against 1.26 J/m²). The work functions of 41 faces, nearly all of elements, were 0.31 eV off, and 0.11 eV too low on average. Works between other compounds, and the distance, are unchecked. About a fifth of the library was added after this comparison: most of its magnets, ordered alloys and semimetals, every crystal of over 24 atoms, and those with Pr, Nd or a noble gas.", "properties": {"work of separation": {"bar": "missed, with an error in a change of 1.18 J/m², against a bar of 0.45 and 1.44 for predicting no change", "least_change_taken_as_resolved": "1.45 J/m²"}, "contact potential": {"bar": "missed, with an error in a change of 0.41 eV, against a bar of 0.30 and 0.82 for predicting no change", "least_change_taken_as_resolved": "0.45 eV"}}}, "warnings": ["Nothing tests how far the two crystals would react in time, or whether this interface could be grown. Other faces, endings or oxygen contents can give very different values."], "substrate": {"formula": "Au", "space_group": "Fm-3m", "lattice_lengths_A": [4.112, 4.112, 4.112], "face": "(100)", "cells_in_the_ending": 1, "outer_planes_before_relaxing": "Au, Au at 2.1 Å", "bare_work_function_eV": 5.2}, "film": {"formula": "NiS", "space_group": "R3m", "lattice_lengths_A": [9.471, 9.471, 3.118], "face": "(11-20)", "cells_in_the_ending": 1, "outer_planes_before_relaxing": "S, Ni at 0.3 Å, NiS at 1.6 Å, Ni at 2.8 Å", "on_the_relaxed_bare_face": "each element's outermost atom lies at a depth of 0.0 Å for S and 0.5 Å for Ni", "note": "The lattice lengths are the unstrained crystal's, and the bare levels the strained film's.", "bare_work_function_eV": 5.35}, "fit": "3 cells of NiS(11-20) on 6 of Au(100), with [1-102] along [011], in 50.7 Å² and 90 atoms; the film is strained by +1.9% and −2.7% in the plane and +0.6% along its normal", "values": {"work_of_separation_J_per_m2": 1.48, "shortest_distance_across_A": 2.37, "contact_potential_eV": 0.15}, "standard_errors": {}, "definitions": {"work_of_separation_J_per_m2": "The energy to part the interface into two relaxed slabs, with the film still strained.", "shortest_distance_across_A": "The shortest distance between an atom of the substrate and one of the film.", "contact_potential_eV": "The film's work function less the substrate's, on the bare faces that join."}, "search": ["the learned potential PET-MAD, with D3's dispersion, relaxed 30 placings of 3 pairs of endings, and has a work of separation of 1.49 J/m² for this one", "NiS ends, before relaxing and in one cell of its face, in S, Ni at 0.3 Å, NiS at 1.6 Å, Ni at 2.8 Å"], "other_endings": ["in the same DFT with NiS ending in NiS, Ni at 1.2 Å, S at 1.6 Å, which ranks 0.08 J/m² behind: contact potential +0.57 eV and work of separation 1.49 J/m², with a bare work function of 5.77 eV for NiS and S–Au nearest across (its joined cell's furthest atom, of Ni, moved 0.22 Å; less sure, for a rearranged bare slab)", "in the same DFT with NiS ending in Ni, S at 0.3 Å, S at 1.9 Å, Ni at 2.2 Å, which ranks 0.32 J/m² behind: contact potential +0.43 eV and work of separation 1.36 J/m², with a bare work function of 5.63 eV for NiS and S–Au nearest across (its joined cell's furthest atom, of Ni, moved 0.95 Å; less sure, for a rearranged bare slab)"], "bonding": "shortest distance across 2.37 Å (S–Au, the film's atom first); contacts within 1.17 times their covalent radii and 0.7 Å of both atoms' shortest: S–Au 7.9 per nm² at 2.37–2.62 Å, Ni–Au 7.9 per nm² at 2.65–2.87 Å", "structure": {"cell_A": [[-5.815, 0.0, 0.0], [-2.907, -8.722, 0.0], [0.0, 0.0, 38.4]], "symbols": "Au Au Au Au Au Au Au Au Au Au Au Au Au Au Au Au Au Au Au Au Au Au Au Au Au Au Au Au Au Au Au Au Au Au Au Au S Ni Ni S Ni S S Ni Ni S Ni S S Ni Ni S Ni S S Ni Ni S Ni S S Ni Ni S Ni S S Ni Ni S Ni S S Ni Ni S Ni S S Ni Ni S Ni S S Ni Ni S Ni S", "substrate_atoms": 36, "positions_from_the_learned_potential_A": [[-4.36, -4.37, 6.59], [-5.81, -5.82, 8.63], [-4.35, -4.36, 10.7], [-5.8, -5.82, 12.75], [-4.38, -4.38, 14.8], [-5.9, -5.93, 16.87], [-4.36, -1.46, 6.59], [-5.81, -2.91, 8.63], [-4.35, -1.45, 10.7], [-5.81, -2.89, 12.76], [-4.34, -1.43, 14.87], [-5.95, -2.97, 16.72], [-7.27, -4.37, 6.59], [-2.91, -5.82, 8.63], [-7.26, -4.36, 10.7], [-2.91, -5.82, 12.75], [-1.48, -4.37, 14.75], [-2.85, -5.73, 16.85], [-1.45, -1.46, 6.59], [-2.91, -2.91, 8.63], [-1.45, -1.45, 10.7], [-2.92, -2.89, 12.76], [-1.47, -1.41, 14.84], [-2.97, -2.93, 16.92], [-4.36, -7.27, 6.59], [-2.91, -0.01, 8.63], [-4.35, -7.27, 10.7], [-2.89, -0.0, 12.75], [-4.34, -7.29, 14.86], [-2.85, -0.12, 17.13], [-7.27, -7.27, 6.59], [-5.81, -0.01, 8.63], [-7.26, -7.27, 10.7], [-8.7, -8.71, 12.78], [-7.21, -7.27, 14.81], [-8.51, -8.62, 16.87], [-5.65, -2.67, 31.81], [-3.71, -3.66, 31.25], [-5.76, -4.29, 30.12], [-2.1, -4.76, 30.2], [-3.73, -3.57, 28.81], [-5.76, -2.74, 28.53], [-7.68, -5.65, 26.96], [-6.62, -3.57, 26.6], [-2.85, -4.3, 25.35], [-6.02, -1.8, 25.35], [-6.62, -3.57, 24.1], [-7.68, -5.66, 23.73], [-5.74, -2.75, 22.19], [-3.71, -3.6, 21.86], [-5.76, -4.33, 20.62], [-2.1, -4.8, 20.46], [-3.69, -3.63, 19.38], [-5.69, -2.68, 19.05], [-4.68, -5.58, 31.81], [-2.74, -6.57, 31.25], [-4.79, -7.2, 30.12], [-6.95, -7.67, 30.2], [-2.76, -6.48, 28.81], [-4.79, -5.65, 28.53], [-6.71, -8.56, 26.96], [-5.65, -6.48, 26.6], [-7.7, -7.21, 25.35], [-5.06, -4.7, 25.35], [-5.65, -6.48, 24.1], [-6.71, -8.56, 23.74], [-4.76, -5.65, 22.21], [-2.75, -6.5, 21.83], [-4.84, -7.17, 20.62], [-6.99, -7.67, 20.49], [-2.77, -6.63, 19.35], [-4.74, -5.58, 18.97], [-3.71, -8.49, 31.81], [-4.68, -0.75, 31.25], [-0.91, -1.39, 30.12], [-3.07, -1.85, 30.2], [-4.7, -0.66, 28.81], [-3.82, -8.56, 28.53], [-2.83, -2.74, 26.96], [-1.77, -0.66, 26.6], [-3.82, -1.4, 25.35], [-4.09, -7.61, 25.35], [-1.77, -0.66, 24.1], [-2.83, -2.75, 23.74], [-3.81, -8.56, 22.18], [-4.68, -0.66, 21.84], [-0.91, -1.41, 20.61], [-3.08, -1.86, 20.56], [-4.62, -0.75, 19.34], [-3.97, -8.55, 19.01]], "relaxed_positions_A": [[-4.36, -4.37, 6.59], [-5.81, -5.82, 8.63], [-4.35, -4.36, 10.7], [-5.8, -5.82, 12.74], [-4.38, -4.39, 14.8], [-5.9, -5.99, 16.88], [-4.36, -1.46, 6.59], [-5.81, -2.91, 8.63], [-4.35, -1.45, 10.7], [-5.82, -2.89, 12.76], [-4.33, -1.44, 14.86], [-5.96, -2.99, 16.72], [-7.27, -4.37, 6.59], [-2.91, -5.82, 8.63], [-7.26, -4.36, 10.7], [-2.91, -5.82, 12.74], [-1.48, -4.36, 14.74], [-2.84, -5.72, 16.84], [-1.45, -1.46, 6.59], [-2.91, -2.91, 8.63], [-1.45, -1.45, 10.7], [-2.92, -2.88, 12.75], [-1.47, -1.41, 14.84], [-2.98, -2.95, 16.93], [-4.36, -7.27, 6.59], [-2.91, -0.01, 8.63], [-4.35, -7.27, 10.7], [-2.88, -0.0, 12.75], [-4.33, -7.29, 14.86], [-2.85, -0.17, 17.16], [-7.27, -7.27, 6.59], [-5.81, -0.01, 8.63], [-7.26, -7.27, 10.7], [-8.7, -8.72, 12.77], [-7.2, -7.26, 14.78], [-8.5, -8.6, 16.84], [-5.65, -2.66, 31.8], [-3.71, -3.65, 31.24], [-5.75, -4.28, 30.11], [-2.1, -4.75, 30.19], [-3.73, -3.56, 28.8], [-5.76, -2.73, 28.52], [-7.68, -5.64, 26.95], [-6.62, -3.56, 26.59], [-2.85, -4.29, 25.34], [-6.02, -1.78, 25.34], [-6.62, -3.56, 24.09], [-7.67, -5.64, 23.73], [-5.73, -2.74, 22.19], [-3.71, -3.6, 21.86], [-5.76, -4.33, 20.63], [-2.11, -4.78, 20.44], [-3.72, -3.62, 19.38], [-5.72, -2.7, 19.06], [-4.68, -5.57, 31.8], [-2.74, -6.56, 31.24], [-4.79, -7.19, 30.11], [-6.95, -7.66, 30.19], [-2.76, -6.47, 28.8], [-4.79, -5.64, 28.52], [-6.71, -8.54, 26.95], [-5.65, -6.47, 26.59], [-7.7, -7.2, 25.34], [-5.05, -4.69, 25.34], [-5.65, -6.47, 24.09], [-6.71, -8.55, 23.73], [-4.76, -5.64, 22.21], [-2.75, -6.49, 21.83], [-4.83, -7.18, 20.63], [-6.98, -7.67, 20.47], [-2.79, -6.61, 19.35], [-4.76, -5.58, 18.98], [-3.71, -8.48, 31.8], [-4.68, -0.74, 31.24], [-0.91, -1.37, 30.11], [-3.07, -1.84, 30.19], [-4.7, -0.65, 28.8], [-3.82, -8.55, 28.52], [-2.83, -2.73, 26.95], [-1.77, -0.65, 26.59], [-3.82, -1.39, 25.34], [-4.08, -7.6, 25.34], [-1.77, -0.65, 24.09], [-2.83, -2.74, 23.74], [-3.79, -8.55, 22.18], [-4.68, -0.67, 21.83], [-0.91, -1.4, 20.62], [-3.08, -1.86, 20.55], [-4.63, -0.77, 19.32], [-3.94, -8.55, 19.0]], "largest_force_eV_per_A": 0.043}, "run_times": ["structure search with the learned potential PET-MAD and D3 (90 atoms): 237 s on 16 vCPUs (AMD EPYC).", "r²SCAN+rVV10 relaxation of a slab in our DFT code, 7 runs (36 to 90 atoms): 37 to 252 s each on 16 vCPUs (AMD EPYC, Intel Xeon).", "r²SCAN+rVV10 single point of a slab in our DFT code, 7 runs (36 to 90 atoms): 55 to 380 s each on 16 vCPUs (AMD EPYC, Intel Xeon)."]}